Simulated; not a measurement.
{"formula": "AgPSe3", "space_group": "C2/m", "property": "refractive index and optical absorption", "method": {"name": "r²SCAN+rVV10 by independent particles, moved to HSE06's gap, without excitons, local fields, phonons or spin–orbit coupling", "program": "dft", "known_error": "In our tests on 54 crystals with direct gaps over 1.2 eV, it missed the refractive index measured below the gap by 3% on average, while Abbe numbers were about a quarter too high, and absorption near the edge was often only half the measured."}, "notes": ["Local fields, which are strong in a molecule or a molecular ion, would lower the index most along its bonds, and can halve the birefringence.", "The onsets share the error of HSE06's gap. In our tests on 80 compounds of Cu or Ag, HSE06 missed the measured gap by 0.35 eV on average, and was usually too narrow.", "Coordinates of k are in the reciprocal axes of the conventional cell.", "The remaining notes are on the crystal's structure and ground state.", "r²SCAN+rVV10 puts Cu's and Ag's filled d levels too high, so such a compound's gap is typically 0.6 to 1.1 eV too narrow, and can close."], "values": {"refractive_index_at_long_wavelengths": 3.09, "electronic_permittivity": 9.57, "refractive_index_at_589_nm": 3.74, "refractive_index_at_589_nm_by_polarisation": {"at 25° from a": 3.33, "along b": 3.69, "at 63° from c": 4.17}, "birefringence_at_long_wavelengths": 0.394, "birefringence_at_589_nm": 0.839, "abbe_number": null, "onset_of_direct_absorption_at_1_per_μm_eV": 1.75, "onset_above_band_gap_eV": 0.22, "onset_of_direct_absorption_at_10_per_μm_eV": 1.87, "direct_absorption_at_589_nm_per_μm": 19, "efficiency_of_an_ideal_solar_cell_0.5_μm_thick_by_direct_absorption_percent": 23.9}, "structure": {"cell": {"a": 12.088, "b": 7.108, "c": 6.92, "beta": 127.87}, "sites": [["Ag", "4g", 0, 0.2142, 0], ["P", "4i", 0.1586, 0, 0.7263], ["Se", "4h", 0, 0.2378, 0.5], ["Se", "4i", 0.2187, 0, 0.0979], ["Se", "4i", 0.3235, 0, 0.6895]], "relaxed_in": "r²SCAN+rVV10", "starting_structure": "a calculated one, made by putting other elements into a structure from the Materials Project or the Crystallography Open Database and relaxing it with the learned potential PET-OMat"}, "ground_state": {"method": "r²SCAN+rVV10", "program": "dft", "energy_above_hull_meV_per_atom": 15, "magnetic_order": "none"}, "notes_on_the_results": {"notes": ["Every transition is moved up by 0.56 eV, which makes the least direct gap 1.73 eV, as in HSE06. The band gap in HSE06 is 1.53 eV, and without phonons nothing is absorbed between the two.", "The transition across r²SCAN+rVV10's least direct gap, at a point near k = (0, 0.33, 0.22), is weak: its Kane energy 2|p|²/m is 0.12 eV, as a mean over polarisations. The first transition at that point whose mean Kane energy is 1 eV or more lies 1.47 eV higher.", "The polarisations' onsets lie close together: their spread, from where one reaches 1 per μm to where all do, is 0.02 eV.", "Up to 9 eV, the mean ε₂, smoothed, has peaks of 8.7 at 4.4 eV and 8.2 at 8.0 eV.", "Light of 589 nm lies above the direct gap, so the index there is the real part of a complex one, which we haven't tested and which can change fast with the wavelength. The mean index doesn't rise from 656 nm to 486, where it is 4.01 and 3.32, so it has no Abbe number.", "Sunlight (AM1.5G) offers 27.8 mA/cm² above the band gap of 1.53 eV, of which a film 500 nm thick on a mirror, with no reflection at its front, absorbs 21.1 by direct transitions. With only the radiative loss of a perfect absorber with that gap, a film's efficiency would be 23.9%."]}, "run_times": {"this_property": ["HSE06 single point with band energies (10 atoms, 4×4×4 k-mesh, bands at 4 k-points): 35 s on 16 vCPUs (AMD EPYC).", "r²SCAN+rVV10 single point with independent-particle optics, 2 runs (10 atoms, 4×4×4 k-mesh): 28 s (1 k-point for the optics, 16 empty bands) and 6.7 min (44 empty bands) on 4 vCPUs (AMD EPYC).", "Together these used 38 vCPU-minutes."]}}